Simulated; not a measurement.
{"formula": "Mg5CrRh6", "space_group": "Immm", "property": "electric field gradients and quadrupole couplings", "method": {"name": "r²SCAN", "program": "dft", "known_error": "In our tests on 74 crystals, none a known magnet or with a U, 83 quadrupole couplings lay typically 10% from the measured ones, but small ones can be far off, and in four salts with nearly degenerate d orbitals Fe's Mössbauer splittings were mostly 1.6 to 3 times too large."}, "notes": ["The gradients are for atoms at rest. Vzz is the tensor's principal value of largest size. A coupling is the size of eQVzz/h, for the isotope's tabulated quadrupole moment Q (Stone, IAEA, INDC(NDS)-0833, 2021). A site's number counts its element's sites in the structure's order.", "The gradients are those of the magnetic state, whose order, uneven filling of the orbitals or slight distortion can give a site a gradient or an asymmetry that the structure's symmetry forbids. Where it makes a site's atoms differ, the largest is given. An NQR line leaves out the hyperfine field of that order, which would split it.", "The remaining notes are on the crystal's structure and ground state.", "r²SCAN puts the magnetic metals Cr, Fe and Co too low in energy beside many of their compounds, so one that has been made can seem unstable, most of all where that element is among its competing phases.", "r²SCAN can give a metal moments that are too large, or that the real one lacks, and can choose the wrong order."], "caution": "Some of these results are doubtful; see the notes after them.", "structure": {"cell": {"a": 4.335, "b": 6.16, "c": 13.016}, "sites": [["Mg", "2a", 0, 0, 0], ["Mg", "4i", 0, 0, 0.3317], ["Mg", "4j", 0.5, 0, 0.1664], ["Cr", "2d", 0.5, 0, 0.5], ["Rh", "4h", 0, 0.2411, 0.5], ["Rh", "8l", 0, 0.2548, 0.1627]], "relaxed_in": "r²SCAN", "starting_structure": "a guess, made by putting other elements into another crystal's structure, and relaxing or resizing it with learned potentials"}, "values": {"sites": {"Mg1": {"Vzz_1e21_V_per_m2": -0.37, "asymmetry": 0.78, "Vzz_axis": "along c", "isotope": "25Mg", "quadrupole_coupling_size_MHz": 1.8, "highest_NQR_line_MHz": 0.494}, "Mg2": {"Vzz_1e21_V_per_m2": 0.16, "asymmetry": 0.95, "Vzz_axis": "along c", "isotope": "25Mg", "quadrupole_coupling_size_MHz": 0.78, "highest_NQR_line_MHz": 0.208}, "Mg3": {"Vzz_1e21_V_per_m2": -0.05, "asymmetry": 0.75, "Vzz_axis": "at 36° to its shortest bond (to Rh)", "isotope": "25Mg", "quadrupole_coupling_size_MHz": 0.246, "highest_NQR_line_MHz": 0.068}, "Cr": {"Vzz_1e21_V_per_m2": -0.17, "asymmetry": 0.36, "isotope": "53Cr", "quadrupole_coupling_size_MHz": 0.606, "highest_NQR_line_MHz": 0.31}, "Rh1": {"Vzz_1e21_V_per_m2": -2.75, "asymmetry": 0.57}, "Rh2": {"Vzz_1e21_V_per_m2": 2.56, "asymmetry": 0.35}}}, "ground_state": {"method": "r²SCAN", "program": "dft", "energy_above_hull_meV_per_atom": 5, "magnetic_order": "antiferromagnetic"}, "notes_on_the_results": {"notes": ["At Mg3, a coarser mesh of k-points changes the gradient by 12%.", "At Cr, Rh1 and Rh2, a coarser mesh of k-points may change the gradient by up to a quarter, or by 0.04 × 10²¹ V/m² where it is small.", "Where the asymmetry is near 1, Vzz's sign and axis say little."]}, "run_times": {"this_property": ["r²SCAN single point with electric field gradients, 2 runs (24 atoms, spin-polarised): 55 s (288 k-points) and 1.9 min (576 k-points) on 16 vCPUs (AMD EPYC)."]}}